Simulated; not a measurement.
{"formula": "CaSe", "space_group": "Fm-3m", "property": "the electronic and static permittivities, Born charges and optical vibrations at Γ", "method": {"name": "a repeat of the dielectric response, starting from the crystal as relaxed in r²SCAN+rVV10", "program": "VASP 6.6.1", "run_in": "r²SCAN+rVV10", "the_first_calculation_was_run_in": "r²SCAN+rVV10", "as_run": ["VASP calculated the response to a field from finite fields, and the vibrations at Γ from displacements in r²SCAN+rVV10, for the crystal as our DFT code relaxed it."], "by_quantity": ["birefringence: r²SCAN+rVV10, of the electrons alone, at long wavelengths; in size", "refractive index: r²SCAN+rVV10, of the electrons alone, at long wavelengths"], "the_first_calculation_in_general": "Perturbation theory gives the electronic permittivity and, except in most magnets, the Born charges. Where it can't take the ground state's functional, another stands in. Harmonic vibrations give the ions' part. Against measurements, r²SCAN's electronic permittivity was typically 5% off (HSE06's 2%), at worst 31% high or 66% low, and the top frequency 3%. Across 120 crystals, r²SCAN's static permittivity was typically 4% off below 20, and 21% above. Our DFT code gives the electrons' response and force constants. A repeat uses VASP. Our own scripts take slopes where runs give only forces or Berry phases, impose symmetry and sum rules, find the modes, and apply Gonze and Lee's formulas.", "caveats": ["VASP's response to a field is on a fixed k-mesh, and unlike our DFT code's has no test of its own error."]}, "notes": ["VASP calculated the response to a field from finite fields, and the vibrations at Γ from displacements in r²SCAN+rVV10, for the crystal as our DFT code relaxed it.", "VASP's response to a field is on a fixed k-mesh, and unlike our DFT code's has no test of its own error. We set its finite fields up to 2.5 times as strong as those from which VASP warns of tunnelling."], "structure": {"cell": {"a": 5.909}, "sites": [["Ca", "4a", 0, 0, 0], ["Se", "4b", 0.5, 0.5, 0.5]], "relaxed_in": "r²SCAN+rVV10", "starting_structure": "a measured one from the Crystallography Open Database"}, "values": {"electronic_permittivity": 5.13, "static_permittivity": 10.7, "refractive_index": 2.264, "birefringence": 0, "lowest_optical_vibration_at_Γ_in_cm⁻¹": 185, "highest_vibration_at_Γ_without_the_longitudinal_shift_in_cm⁻¹": 185, "highest_vibration_at_Γ_with_the_longitudinal_shift_in_cm⁻¹": 268}, "notes_on_the_results": {"notes": ["Electronic permittivity ε∞, with the ions held: 5.13. Well below the gap and above the vibrations, the mean gives a refractive index of 2.264.", "Born charges in e, as means over directions: Ca +2.31, Se −2.31.", "Static permittivity, with the ions free and the cell held: 10.7. The ions' part comes from the vibration at 185 cm⁻¹, whose kinetic energy is 66% Ca and 34% Se.", "Optical vibrations at Γ, without the longitudinal shift, in cm⁻¹: 185* (×3). Those marked * are infrared-active. With the field that a long polar wave brings, the highest frequency in any direction is 268 cm⁻¹."]}, "run_times": {"this_calculation": ["VASP, r²SCAN+rVV10 finite-field permittivity and Born charges with their ground state (2 atoms, 7×7×7 k-mesh): 14 min on 16 vCPUs (AMD EPYC).", "VASP, r²SCAN+rVV10 forces in one displaced cell for Γ phonons, 2 runs (2 atoms, 6×6×6 k-mesh): 24 to 27 s each on 16 vCPUs.", "Together these used 3.8 vCPU-hours."]}}